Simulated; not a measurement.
{"formula": "MgSnSb2", "space_group": "I-42d", "property": "point defect", "of": {"defect": "Sn on Sb's site"}, "method": {"name": "r²SCAN+rVV10 supercell at one k-point, searched from several starting structures in PBEsol, corrected for its size, and set against HSE06's band edges", "program": "VASP 6.6.1, with our DFT code for the band edges and the permittivity, and pydefect 0.10.1 for the correction", "known_error": "This sort of defect wasn't checked systematically, but donors' levels deeper than 0.1 eV were 0.4 eV from measured ones on average, and anion vacancies' 0.6 eV; formation energies were 0.5 eV off for Schottky and Frenkel pairs, nearly all in halides, and a like calculation of neutral oxygen vacancies was 0.8 eV off."}, "notes": ["Charges from +1 to −1 were calculated, in a supercell of 48 atoms whose images lie 12.2 Å apart. There, at one mean-value k-point, away from Γ, VASP relaxed ten defect structures with PBEsol, and then, with r²SCAN+rVV10, the best at each charge that the defect held. A relaxation stops, often at its first step in the second functional, once it is predicted to gain under 4 meV more in the first or 8 meV in the second, and that gain is counted. One that runs out of steps may have up to 50 meV left. The size correction (after Kumagai and Oba) uses a static permittivity of 13.3 to 14.1 by axis.", "The remaining notes are on the crystal's structure and ground state.", "Without spin–orbit coupling, a narrow gap in r²SCAN+rVV10 of a compound of Sb, Te, Hg or Tl can be too wide as well as too narrow.", "With spin–orbit coupling a gap in r²SCAN+rVV10 is usually too narrow, so it needn't be nearer the real one than the gap without."], "caution": "Some of these results are doubtful; see the notes after them.", "structure": {"cell": {"a": 6.538, "c": 12.842}, "sites": [["Mg", "4a", 0, 0, 0], ["Sn", "4b", 0, 0, 0.5], ["Sb", "8d", 0.249, 0.25, 0.125]], "relaxed_in": "r²SCAN+rVV10", "starting_structure": "a calculated one, made by putting other elements into a structure from the Materials Project or the Crystallography Open Database and relaxing it with the learned potential PET-OMat"}, "values": {"host_band_gap_eV": 1.02, "stable_charges": [0, -1], "transition_levels": [{"charges": "0/-1", "above_valence_band_eV": 0.39, "below_conduction_band_eV": 0.64}], "formation_energy_with_fermi_level_at_valence_band_top_eV": {"+1": 1.29, "0": 1.05, "-1": 1.44}, "formation_energy_with_fermi_level_in_mid_gap_eV": 0.93, "growth_for_these_energies": {"favours_the_defect": "most", "chemical_potentials_from_elements_at_0_K_eV": {"Sn": -0.03, "Sb": 0.0}, "in_equilibrium_with": ["the phases into which the crystal would decompose, in its place", "elemental Sb", "solid SnSb (structure by analogy)"]}, "unpaired_electrons": {"0": 1, "-1": 0}, "capture_of_a_carrier": {"charge_before": 0, "captures": "electron", "zero_phonon_line_eV": 0.64, "relaxation_energy_eV": 0.13, "mean_phonon_energy_meV": 21, "huang_rhys_factor": 6.3, "classical_barrier_to_nonradiative_capture_eV": 0.48, "emission_peak_if_radiative_eV": 0.51, "emission_width_at_300_K_eV": 0.2}}, "ground_state": {"method": "r²SCAN+rVV10", "program": "our DFT code", "energy_above_hull_meV_per_atom": 22, "magnetic_order": "none"}, "notes_on_the_results": {"notes": ["Aligned by the mean electrostatic potential, HSE06's valence-band top lies 0.16 eV below r²SCAN+rVV10's, and its conduction-band bottom 0.08 eV above r²SCAN+rVV10's, whose gap is 0.78 eV with the supercell's settings. These values leave out spin–orbit coupling, which narrows the ground state's gap by 0.18 eV. Unless it is said below, a deep level stays put while those edges move, so its depth changes by that edge's shift.", "No positive state was found to be stable in the gap (though the crossing (+1/0) lies only 0.24 eV inside the valence band).", "At a charge of −1, it has 2 Mg at 2.77 Å and 2 Sn at 2.80 Å, where Sb had 2 Mg at 2.81 Å and 2 Sn at 2.82 Å. At a charge of 0, with one unpaired electron and 44% of the atoms' spin on one Sn, it has 2 Sn at 2.82 Å and 2 Mg at 2.82 to 2.89 Å, where Sb had 2 Mg at 2.81 Å and 2 Sn at 2.82 Å.", "These energies put the crystal 22 meV per atom above its competing phases of other formulas, which is within the functional's error, so it is taken as level with them, which narrows the chemical potentials' range or fixes them.", "At a charge of 0 the defect can capture an electron from the conduction-band bottom, which frees 0.64 eV. The atoms then move, by 3.2 amu^½ Å in mass-weighted distance, and give 0.13 eV to phonons, so the emission peaks at 0.51 eV. By the forces that set off that motion, the phonons' mean energy is 21 meV, and so the Huang–Rhys factor is 6.3. That makes the band 0.12 eV wide at half its height in the cold, and 0.20 eV at 300 K. The two states' parabolas cross 0.48 eV up, which is the classical barrier to capture without light. Any error in HSE06's gap passes into these energies. Stiff modes rule the phonons' mean energy, so the Huang–Rhys factor is a lower bound. In our tests in GaN, this method's emission peaks were 0.15 to 0.9 eV too low.", "At a charge of +1, where it isn't stable, the last carriers may be the band's own, which only so small a cell holds near the defect. Only the nearest neighbours are listed, so longer bonds may be left out."]}, "run_times": {"this_property": ["Our DFT code, r²SCAN single point, 2 runs (8 atoms): 6 s (32 k-points) and 10 s (147 k-points) on 4 vCPUs.", "Our DFT code, r²SCAN single point with band energies, 3 runs (8 atoms, 75 k-points): from 5 s (bands at 4 k-points) to 23 s (bands at 61 k-points) on 4 vCPUs, summing to 37 s.", "Our DFT code, HSE06 single point with band energies (8 atoms, 75 k-points, bands at 2 k-points): 45 s on 16 vCPUs (AMD EPYC).", "Our DFT code, r²SCAN DFPT Γ-point phonons, permittivity and Born charges with their ground state (8 atoms, 75 k-points, further k-points of its own for the field's response): 1.9 min on 4 vCPUs (AMD EPYC 9R45).", "pydefect, finite-size charge corrections, 12 runs: 2 to 3 s each on 4 vCPUs (AMD EPYC), summing to 26 s.", "Its runs, timed or not, include those on the perfect crystal, and any on an element, but not those behind its hull of competing phases."]}}